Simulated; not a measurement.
{"formula": "RbGdW2O8", "space_group": "C2/c", "property": "orbital make-up of the electronic states", "method": {"name": "r²SCAN, with Löwdin's projections of the states", "program": "our DFT code", "known_error": "In our tests on 61 crystals, our DFT code and VASP agreed within 0.05 eV on a centre and 1 point on a share nine times in ten, but another choice of orbitals often changes a share by 10 to 60% of itself, and typically moves a centre by 0.1 eV, or by 0.3 for an early metal's d and 0.7 for a metal's p."}, "notes": ["Our DFT code projects the states on free atoms' orbitals, made orthogonal by Löwdin's method, and our own script averages over energy, so counts and shares are approximate.", "A shell's centre is the mean energy of the middle 80% of its filled states, over all its element's atoms, and its marks are the means around their 10% and 90% points. Its count includes its share of the bonds, so a formally empty shell has one too.", "What a shell has below the lowest energy that is counted, as in the 2s bands of N, O and F, is left out, so its count can be short.", "r²SCAN puts Gd's filled 4f states about 3 eV too high, and its empty ones too low.", "Energies are from the valence-band top, and states are counted down to −12 eV, or −17 for Rb 4p. A shell may have gaps between its marks, so its centre is a mean and needn't be a level. Weight in a distant band can pull a mark far out, and the centre too.", "The shares of the highest filled and the lowest empty state are means over any states that are degenerate with them. Those within 0.3 eV can differ, since a flatter band nearby can outweigh that state.", "The rest of the states lies in shells that aren't named, such as most elements' outer s, or in no orbital, as between the atoms. Most metals' empty p shells aren't projected on, so their neighbours' counts and shares take in part of that weight.", "The d shell of Gd is wide enough to take in part of the neighbours' states, so its weight in the filled states can be too high.", "These states are calculated without spin–orbit coupling, which would split Gd 4f, Rb 4p and W 5d.", "The remaining notes are on the crystal's structure and ground state.", "In a wide-gap oxide of Ti, V, Nb, Ta, Mo or W, the gap in r²SCAN is typically 0 to 15% below the measured edge of absorption, by our tests.", "r²SCAN can choose the wrong magnetic order, or give one to a crystal that really has none."], "caution": "The crystal's structure or ground state is in some doubt; see the notes after the results.", "values": {"filled_shells": {"Rb 4p": {"electrons_per_atom": 6.0, "centre_eV": -8.07, "lower_mark_eV": -8.2, "upper_mark_eV": -7.5}, "Gd 5d": {"electrons_per_atom": 1.1, "centre_eV": -2.57, "lower_mark_eV": -4.7, "upper_mark_eV": -0.7}, "Gd 4f": {"electrons_per_atom": 7.1, "centre_eV": -1.99, "lower_mark_eV": -2.4, "upper_mark_eV": -1.5}, "W 5d": {"electrons_per_atom": 3.1, "centre_eV": -3.71, "lower_mark_eV": -4.9, "upper_mark_eV": -1.9}, "O 2p": {"electrons_per_atom": 4.8, "centre_eV": -1.98, "lower_mark_eV": -4.5, "upper_mark_eV": -0.3}}, "shares_within_0.3_eV_of_the_valence_band_top_percent": {"O 2p": 95, "Gd 4f": 2, "Gd 5d": 1, "W 5d": 1, "the rest": 2}, "shares_within_0.3_eV_of_the_conduction_band_bottom_percent": {"W 5d": 62, "O 2p": 26, "Gd 5d": 6, "Gd 4f": 3, "the rest": 4}, "shares_of_the_highest_filled_state_percent": {"O 2p": 97, "Gd 4f": 1, "the rest": 1}, "shares_of_the_lowest_empty_state_percent": {"W 5d": 63, "O 2p": 26, "Gd 5d": 7, "Gd 4f": 2, "the rest": 3}}, "structure": {"cell": {"a": 10.729, "b": 10.537, "c": 7.604, "beta": 130.53}, "sites": [["Rb", "4e", 0, 0.1977, 0.25], ["Gd", "4e", 0, 0.7726, 0.25], ["W", "8f", 0.1942, 0.499, 0.732], ["O", "8f", 0.0237, 0.3931, 0.9719], ["O", "8f", 0.1301, 0.0785, 0.6939], ["O", "8f", 0.1881, 0.4291, 0.4379], ["O", "8f", 0.2273, 0.1569, 0.1317]], "relaxed_in": "r²SCAN", "starting_structure": "a measured one from the Crystallography Open Database"}, "ground_state": {"method": "r²SCAN", "program": "our DFT code", "energy_above_hull_meV_per_atom": 0, "magnetic_order": "antiferromagnetic", "kind_of_order_is_decided_in_this_method": false}, "notes_on_the_results": {"notes": ["The highest energy at which Rb 4p holds most of the states is −7.91 eV, and the next band begins 2.60 eV above that.", "The remaining notes are on the crystal's structure and ground state.", "Learned potentials relaxed some other structures of this formula and put them higher, and DFT didn't calculate them, so one may still be lower.", "The magnetic order is undecided, since the lowest states are too close to rank with confidence."]}, "run_times": {"this_property": ["Our DFT code, r²SCAN single point with density of states (24 atoms, 80 k-points, 810-point k-mesh for the density of states, spin-polarised): 4.8 min on 16 vCPUs (AMD EPYC)."]}}